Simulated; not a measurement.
{"formula": "La5Mg4Ga", "space_group": "P4/mmm", "property": "magnetic ground state among collinear orders", "method": {"name": "r²SCAN", "program": "dft", "known_error": "On metals with no moment on V to Ni or in an f shell in our tests, it told rightly whether a magnet has a net moment or is an antiferromagnet in 4 of 7, gave moments to 7 of 18 that have no magnetic order, and made weak magnets' moments several times too large. Its competing phases and elements may have used any of our builds. Put on one zero, their energies agreed within 0.13 meV per atom in nine of ten, but about one magnetic run in fifty ended in another state."}, "notes": ["The moments are spins alone, and a site's is that within a sphere whose radius is about 0.4 of its atom's shortest bond.", "A label such as La1 counts that element's sites, in the structure's order.", "The polarisation is averaged over about 0.1 eV."], "caution": "Some of these results are doubtful; see the notes after them.", "structure": {"cell": {"a": 3.906, "c": 20.061}, "sites": [["La", "1a", 0, 0, 0], ["La", "2g", 0, 0, 0.2048], ["La", "2g", 0, 0, 0.4133], ["Mg", "2h", 0.5, 0.5, 0.1023], ["Mg", "2h", 0.5, 0.5, 0.3057], ["Ga", "1d", 0.5, 0.5, 0.5]], "relaxed_in": "r²SCAN", "starting_structure": "a calculated one from the Alexandria database"}, "values": {"magnetic_order": "ferrimagnetic", "kind_of_order_is_decided_in_this_method": false, "net_moment_μB_per_formula_unit": 0.4, "magnetisation_T": 0.015, "site_moments_μB": {"La1": -0.13, "La2": 0.13}, "spin_polarisation_at_fermi_level_percent": 1, "list_of_orders": [{"order": "parallel spins", "energy_meV_per_magnetic_atom": 0}, {"order": "no moments", "energy_meV_per_magnetic_atom": 6.0}]}, "ground_state": {"method": "r²SCAN", "program": "dft", "energy_above_hull_meV_per_atom": 23}, "notes_on_the_results": {"notes": ["By their coarse meshes of k-points, the list's energies can be several meV off.", "The magnetic order is undecided, since a rougher run with opposed spins, which are slight within the atomic spheres, ended near or below parallel spins and wasn't followed up. The values are for the lowest of the other states. Spins are parallel out to 3.91 Å, and opposed in all of the La1–La2 pairs at 4.11 Å and in none of the La1–La1 pairs at 5.52 Å. DFT often gives a metal weak moments that the real one lacks, so this one's may not be real.", "No state is clearly lower than this one, of those found from seven collinear starts. The list's distances and energies, per magnetic atom, are from rougher runs with fewer k-points, on the structure relaxed from parallel spins. With the full k-points, and relaxed only where that promised a gain, the best other state whose large spins aren't parallel lies 5.1 meV per magnetic atom higher. One rougher run, whose opposed spins are slight within the atomic spheres, ended 3.8 meV per magnetic atom above parallel spins, and isn't counted among the other states. So parallel spins may lead by less or not at all. The atoms that count as magnetic here are 3/5 of the La."]}}